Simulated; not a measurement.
{"fragment": "Ir(cyclo[CH2CH2CHCHCH2CHCHCH])(EtCp)", "formula": "IrC15H20", "abbreviations": {"EtCp": "ethylcyclopentadienyl, C7H9"}, "face": "IrAl(110)", "about": "Part of a network of reactions for the thermal atomic layer deposition of IrAl on itself. The slab was cut from the crystal at rev-vdW-DF2's lattice (a = 3.006 Å), and is 6.5 Å thick, with its lowest 50% of atoms held and Al and Ir outermost. In rev-vdW-DF2 it had the lowest surface energy, by only 1 to 3%, of 8 endings of 5 low-index faces that aren't polar, each in its smallest cell, at chemical potentials midway between those of the film's equilibria with its two neighbouring solids. In rev-vdW-DF2's tests of this slab with Cl, CO and an adatom, a finer k-mesh than the energies' moved an energy of adsorption by up to 0.04 eV (2.2%), a wider cell (where the site was the same) by 0.02 eV (1.0%), and more held layers by 0.08 eV (4.1%), where the percentages are of those energies' mean size.", "method": "Plane-wave PAW DFT. rev-vdW-DF2 made the structures and vibrations, from starts that learned potentials proposed, and r²SCAN+rVV10, optB88-vdW and RPBE are single points on those structures. optB88-vdW is close kin to rev-vdW-DF2, so their agreement shows little, and RPBE has no dispersion, so it binds large fragments too weakly. A star marks what is adsorbed. Each fragment is alone in its cell on a clean face, where a film that grows is crowded and rough. Energies are electronic, with no zero-point energy unless they say so. The slab is Al56Ir56, with its lowest 56 atoms held, in a cell of 1.79 nm² by 25 Å, with a dipole correction. Its k-mesh is 2×2 shifted for structures and 2×2 shifted for energies, which are extrapolated from a Gaussian smearing of 0.2 eV. Each energy had a search for lower electronic states. rev-vdW-DF2's also tested for a magnet, and the other methods have spin only where it found one. Free molecules and solids were relaxed in rev-vdW-DF2 too, in cells and meshes of their own, and each method has one cutoff for them and the slab. Atoms count as bonded within 1.22 times the sum of their covalent radii plus 0.1 Å, and hollows of different stacking aren't told apart. Wavenumbers are with the slab held still, so by the reduced mass the stretch of a bond to one of its atoms is too low, by up to about half where that atom is much the lighter.", "search": "The learned potential PET-MAD relaxed 112 starts, which were made by docking it at random sites. It then tried 96 changes to the lowest. Another learned potential relaxed 144 more starts. DFT relaxed 2 of the proposed structures.", "known_errors": ["Against 9 binding energies of H, O and small molecules on Ru, Rh and Ir, derived from measurements, the mean absolute error was 0.33 eV (29% of the mean size) in rev-vdW-DF2, 0.49 (43%) in r²SCAN+rVV10, 0.33 (29%) in optB88-vdW and 0.29 (25%) in RPBE. In rev-vdW-DF2, all of them were too strong. RPBE's error is mostly that of NH₃ and two alkanes, which it binds too weakly or not at all. In rev-vdW-DF2, 7 differences between them of over 0.2 eV (0.61 on average) were 25% off, and 100% had the right sign. So rev-vdW-DF2 missed our pass mark (0.2 eV and 25%, with differences under 50% off and 85% right in sign). Trends between faces are barely tested. No measured case had a halogen, a precursor or a large ligand, or was on Mo or a compound.", "In all 26 whole reactions that were checked against tabulated enthalpies (of metal halides, carbonyls and RuO₄), all four methods put the way from the gaseous precursor to the film too far uphill, by a mean 1.6 to 1.9 eV a molecule (47% to 57% of the mean size). Their spread doesn't show this error, and how it's shared among the steps is unknown.", "A random 75 early fragments were searched again, about three times as hard and from another seed. In rev-vdW-DF2 that found a state over 0.1 eV lower (3% of a mean formation energy) in 6 of them, by at most 0.8 eV. The larger ones among them had had about 50 to 65 starts on PET-MAD, where later ones have 112."], "first_starts_that_became_something_else_on_PET-MAD": {"Ir(cyclo[CH2CH2CHCHCH2CHCHCH])(cyclo[C(CH2CH3)CHCCHCH])* + H*": 10, "Ir(cyclo[CH2CH2CHCHCHCHCHCH])(EtCp)* + H*": 3, "Ir(cyclo[CH2CH2CHCHCH2CHCHCH])(cyclo[C(CH2CH3)CCHCHCH])* + H*": 3, "Ir([CH]1[CH][CH]2[CH2][CH2][CH][CH]2[CH2]1)(EtCp)*": 1, "others": 2}, "formation_energy_eV": {"reaction": "Ir(solid) + 15 CH4(g) → Ir(cyclo[CH2CH2CHCHCH2CHCHCH])(EtCp)* + 20 H2(g)", "rev-vdW-DF2": 13.54, "r²SCAN+rVV10": 15.02, "optB88-vdW": 13.68, "RPBE": 18.72, "range": "5.18 eV, 34% of their mean size (1.48 eV without RPBE)", "signs": "agree"}, "in_rev-vdW-DF2": {"bonded": "Ir to 2 Al and 2 Ir; C to 1 Ir (×5)", "bonds_to_the_slab_Å": {"Ir1–Al(s)": [2.49, 2.49], "Ir1–Ir(s)": [2.81, 2.92], "C10–Ir(s)": [2.23], "C12–Ir(s)": [2.22], "C18–Ir(s)": [2.23], "C20–Ir(s)": [2.21], "C25–Ir(s)": [2.23]}, "own_bonds_Å": {"C2–C6": 1.53, "C6–C9": 1.49, "C9–C10": 1.46, "C10–C12": 1.52, "Ir1–C14": 2.17, "C12–C14": 1.48, "Ir1–C16": 2.22, "C9–C16": 1.42, "C14–C16": 1.45, "C18–C20": 1.44, "C20–C22": 1.51, "C22–C25": 1.53, "Ir1–C27": 2.12, "C25–C27": 1.51, "C27–C29": 1.54, "C29–C32": 1.55, "Ir1–C35": 2.17, "C18–C35": 1.52, "C32–C35": 1.55}, "bader_charge_e": -1.31, "bader_charges_e": {"Ir1": -0.41, "C2": 0.02, "C6": 0.05, "C9": -0.03, "C10": -0.12, "C12": -0.17, "C14": -0.09, "C16": -0.11, "C18": -0.12, "C20": -0.12, "C22": -0.01, "C25": -0.12, "C27": -0.08, "C29": 0.04, "C32": 0.04, "C35": -0.08}, "work_function_eV": {"clean": 5.18, "with_it": 4.22}, "d_band_centre_of_the_bonded_atoms_when_clean_eV": -1.7, "largest_move_of_a_slab_atom_Å": 0.2, "wavenumbers_cm-1": "44 65 74 80 90 122 130 137 144 175 186 201 215 245 264 267 336 346 350 376 391 400 440 444 481 543 560 562 587 620 627 650 729 729 754 762 787 798 806 822 845 863 883 903 907 933 934 951 959 969 987 989 1005 1032 1035 1039 1047 1050 1065 1092 1114 1146 1158 1161 1174 1187 1215 1222 1228 1236 1253 1274 1280 1289 1292 1299 1318 1323 1334 1356 1400 1402 1413 1431 1443 1447 1449 1477 2730 2778 2843 2877 2882 2903 2911 2926 2927 2930 2943 2950 2952 2970 2972 2973 2994 3014 3063 3120", "poses_and_their_eV_above_it_on_the_structures_mesh": [["Ir to 2 Al and 2 Ir; C to 1 Ir (×5)", 0.0], ["Ir to 2 Al and 2 Ir; C to 1 Ir (×4)", 0.23]], "structure_Å": "Ir1 0.00 0.00 1.82; C2 2.87 4.04 3.67; H3 2.83 4.63 2.74; H4 3.91 4.08 4.03; H5 2.22 4.52 4.41; C6 2.45 2.59 3.41; H7 3.14 2.14 2.67; H8 2.58 1.98 4.33; C9 1.04 2.44 2.93; C10 0.36 3.33 1.99; H11 0.44 4.38 2.30; C12 -1.06 2.80 1.87; H13 -1.84 3.56 2.09; C14 -1.14 1.60 2.75; H15 -2.10 1.27 3.14; C16 0.12 1.50 3.46; H17 0.30 0.98 4.40; C18 -1.60 -2.84 2.07; H19 -2.60 -3.18 2.36; C20 -0.64 -3.91 2.01; H21 -1.03 -4.88 2.34; C22 0.82 -3.75 2.39; H23 1.39 -4.63 1.99; H24 0.90 -3.93 3.48; C25 1.57 -2.47 2.02; H26 2.65 -2.73 2.11; C27 1.31 -1.27 2.89; H28 2.26 -0.70 3.00; C29 0.66 -1.55 4.26; H30 1.04 -2.48 4.70; H31 0.97 -0.76 4.96; C32 -0.88 -1.57 4.13; H33 -1.31 -2.48 4.59; H34 -1.31 -0.72 4.69; C35 -1.36 -1.46 2.67; H36 -2.33 -0.94 2.63; Al(s) -1.41 -0.84 -0.05; Al(s) 1.26 0.85 -0.16; Ir(s) -1.27 1.80 -0.10; Ir(s) 1.13 -1.76 -0.04; Ir(s) 1.12 3.43 -0.10; Ir(s) -1.30 -3.46 -0.05"}, "run_times": ["a search for a fragment's poses with the learned potential PET-MAD (148 atoms): 1,201 s on 16 vCPUs (AMD EPYC).", "relaxations with a learned potential, and not DFT (148 atoms): 32 s on one shared H100.", "rev-vdW-DF2 relaxation of a slab, 3 runs (112 to 148 atoms): 81 to 957 s each on 16 vCPUs (AMD EPYC, Intel Xeon).", "rev-vdW-DF2 single point on a slab, with a search for lower electronic states, 3 runs (112 to 148 atoms): 57 to 618 s each on 16 vCPUs (AMD EPYC).", "r²SCAN+rVV10 single point on a slab, with a search for lower electronic states, 2 runs (112 to 148 atoms): 245 to 290 s each on 16 vCPUs (AMD EPYC, Intel Xeon).", "optB88-vdW single point on a slab, with a search for lower electronic states, 2 runs (112 to 148 atoms): 75 to 127 s each on 16 vCPUs (AMD EPYC, Intel Xeon).", "RPBE single point on a slab, with a search for lower electronic states, 2 runs (112 to 148 atoms): 50 to 61 s each on 16 vCPUs (AMD EPYC).", "rev-vdW-DF2 force constants of an adsorbate by finite differences in the DFT code, 6 runs (148 atoms): 998 to 2,106 s each on 16 vCPUs (AMD EPYC, Intel Xeon)."]}